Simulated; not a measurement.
{"formula": "C4H8Li2N8O10", "space_group": "P-1", "property": "relaxed structure and formation energy", "method": {"name": "r²SCAN+rVV10", "program": "dft", "known_error": "On molecular and organic crystals with hydrogen in our tests, none with a Hubbard U, it put 14 formation energies 0.1 eV per atom below their measured enthalpies, and made volumes 5% too small, on average. Its competing phases and elements may have used any of our builds. Put on one zero, their energies agreed within 0.13 meV per atom in nine of ten, but about one magnetic run in fifty ended in another state."}, "notes": ["A learned potential took the relaxation's first steps, and DFT finished it. No distortion of lower symmetry was looked for, except any that an order of spins or orbitals brings, so the crystal may be unstable against one.", "The hull is built from a list of measured and predicted phases of these elements, in the same method. Most of those were relaxed by a learned potential and then loosely by DFT, which in a few left the potential's cell as it was.", "The formation energy leaves out zero-point energy, which matters with so much hydrogen.", "An organic compound can lie far above the hull and still keep, since its bonds change only over high barriers.", "The groups are judged by their atoms' distances, and leave out bonds to metals.", "A label such as C1 counts that element's sites, in the structure's order.", "The formation energy is relative to bcc Li, graphite, O₂ molecules, N₂ molecules and H₂ molecules.", "Our list of phases has no other structure of this formula, so none was compared.", "The gap in r²SCAN+rVV10 is typically 20 to 30% too narrow, by our tests."], "values": {"formation_energy_eV_per_atom": -0.527, "energy_above_hull_meV_per_atom": 493, "cohesive_energy_eV_per_atom": 4.26, "band_gap_eV": 2.83, "gap_is_direct": false, "least_direct_gap_eV": 3.09, "density_g_per_cm3": 1.95, "volume_Å3_per_atom": 9.1, "magnetic_order": "none", "covalent_groups_of_non_metals_per_formula_unit": {"C4N8O6": 1, "H2O": 4}, "dimensions_of_bonding": 1, "is_polar": false, "nearest_neighbours_Å": {"O–H": 0.97, "O–N": 1.25, "C–N": 1.31, "N–N": 1.32, "Li–O": 1.95}, "neighbours": {"Li": "4 O at 1.95 to 2.11 Å and 1 N at 2.10 Å [LiO₄N square pyramid]", "C1": "1 N at 1.31 Å and 2 C at 1.44 Å", "C2": "2 N at 1.32 and 1.35 Å and 1 C at 1.44 Å", "O1": "2 H at 0.97 Å (104° apart) and 1 Li at 1.95 Å", "O2": "2 N at 1.36 and 1.38 Å (112° apart)", "O3": "1 N at 1.25 Å and 1 Li at 2.11 Å", "O4": "1 N at 1.26 Å", "O5": "2 H at 0.97 and 0.98 Å (103° apart) and 2 Li at 2.03 and 2.05 Å (Li–O–Li 112°)", "N1": "1 C at 1.32 Å, 1 O at 1.38 Å (C–N–O 106°) and 1 Li at 2.10 Å", "N2": "1 C at 1.31 Å and 1 O at 1.36 Å (C–N–O 106°)", "N3": "1 N at 1.32 Å and 1 C at 1.35 Å (N–N–C 117°)", "N4": "2 O at 1.25 and 1.26 Å and 1 N at 1.32 Å", "H1, H2 and H4": "1 O at 0.97 to 0.98 Å, facing 1 O at 1.83 to 1.97 Å (O–H···O 151 to 170°)", "H3": "1 O at 0.97 Å, facing 1 N at 2.08 Å (O–H···N 171°)"}, "shortest_distances_of_other_pairs_Å": {"Li–Li": 3.38}, "lowest_mixture_of_other_formulas": [{"formula": "NH4HCO3", "space_group": "Pccn", "share_of_atoms": 0.469, "formation_energy_eV_per_atom": -0.965, "structure_is_from": "the Materials Project"}, {"formula": "N2", "space_group": "P4_2/mnm", "share_of_atoms": 0.188, "formation_energy_eV_per_atom": -0.047, "structure_is_from": "the Materials Project"}, {"formula": "Li2CO3", "space_group": "C2/c", "share_of_atoms": 0.188, "formation_energy_eV_per_atom": -2.05, "structure_is_from": "the Materials Project"}, {"formula": "CO2", "space_group": "Pa-3", "share_of_atoms": 0.094, "formation_energy_eV_per_atom": -1.384, "structure_is_from": "the Materials Project"}, {"formula": "C3H3O3N3", "space_group": "C2/c", "share_of_atoms": 0.062, "formation_energy_eV_per_atom": -0.711, "structure_is_from": "the Materials Project"}], "energy_above_that_mixture_meV_per_atom": 493}, "structure": {"cell": {"a": 3.38, "b": 7.111, "c": 12.326, "alpha": 81.39, "beta": 84.36, "gamma": 91.46}, "sites": [["Li", "2i", 0.0335, 0.0647, 0.2061], ["C", "2i", 0.0349, 0.4061, 0.5278], ["C", "2i", 0.0697, 0.6731, 0.3578], ["O", "2i", 0.0291, 0.1907, 0.0546], ["O", "2i", 0.2256, 0.1208, 0.5552], ["O", "2i", 0.2878, 0.824, 0.1504], ["O", "2i", 0.4687, 0.4458, 0.8796], ["O", "2i", 0.4784, 0.8055, 0.7502], ["N", "2i", 0.0501, 0.1507, 0.6567], ["N", "2i", 0.2122, 0.2767, 0.4776], ["N", "2i", 0.2582, 0.5693, 0.2864], ["N", "2i", 0.3565, 0.6541, 0.1846], ["H", "2i", 0.1367, 0.8475, -0.0012], ["H", "2i", 0.2071, 0.2897, 0.0114], ["H", "2i", 0.4436, 0.2322, 0.3212], ["H", "2i", 0.4477, 0.6841, 0.8003]], "relaxed_in": "r²SCAN+rVV10", "before_relaxation": {"source": "a calculated one from the Materials Cloud three-dimensional crystals database, as copied in the data set Massive Atomic Diversity", "space_group": "P-1", "cell": {"a": 3.518, "b": 7.168, "c": 12.351, "alpha": 80.15, "beta": 82.62, "gamma": 89.57}, "sites": [["Li", "2i", 0.0303, 0.0777, 0.2051], ["C", "2i", 0.0347, 0.4053, 0.5272], ["C", "2i", 0.0765, 0.678, 0.3583], ["O", "2i", 0.0299, 0.1985, 0.0524], ["O", "2i", 0.2295, 0.1202, 0.554], ["O", "2i", 0.2591, 0.8254, 0.1462], ["O", "2i", 0.4658, 0.4402, 0.8808], ["O", "2i", 0.4987, 0.7984, 0.7527], ["N", "2i", 0.0477, 0.1454, 0.6558], ["N", "2i", 0.2199, 0.2781, 0.4765], ["N", "2i", 0.2761, 0.5782, 0.2872], ["N", "2i", 0.3538, 0.6595, 0.1831], ["H", "2i", 0.1265, 0.8389, 0.0012], ["H", "2i", 0.2131, 0.2917, 0.0056], ["H", "2i", 0.4255, 0.24, 0.32], ["H", "2i", 0.4631, 0.6748, 0.8044]]}}, "notes_on_the_results": {"notes": ["Through its 4 O, Li shares corners with 2 Li (Li–O–Li 112°). That count leaves out C and N.", "The strongest bonds, judged by their lengths, form chains, and the shortest contact between those is O–H at 1.83 Å. Between atoms other than H it is O–O at 2.80 Å.", "No moments survive from a start with parallel spins.", "The band gap is indirect, from the zone-boundary point k = (0.5, −0.5, 0) to the zone-boundary point k = (0, 0, 0.5). The least direct gap lies at the zone-boundary point k = (0.5, −0.5, 0). Here k is in the reciprocal axes of the conventional cell."]}, "run_times": {"relaxation_and_ground_state": ["The learned potential PET-MAD, first guess at the structure, which DFT may not use (32 atoms): 24 s on 4 vCPUs (Intel Xeon).", "r²SCAN+rVV10 single point (32 atoms, 36 k-points, spin-polarised): 9 s on 16 vCPUs (Intel Xeon).", "r²SCAN+rVV10 relaxation, 2 runs (32 atoms): 16 s (162 k-points, 2 steps) and 24 s (36 k-points, 13 steps) on 16 vCPUs (AMD EPYC).", "r²SCAN+rVV10 single point with band energies, 3 runs (32 atoms, 36 k-points): from 7 s (bands at 15 k-points) to 13 s (bands at 60 k-points) on 16 vCPUs, summing to 32 s.", "Together these used 23 vCPU-minutes."]}}